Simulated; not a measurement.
{"formula": "BaSn2P2", "space_group": "R-3m", "property": "one free layer's structure and bands, and the energy to peel it off the crystal", "method": {"name": "r²SCAN+rVV10, with HSE06 for the gap that is marked so", "program": "dft", "known_error": "In our tests its exfoliation energies lay within the wide scatter of measurements for three crystals and 35% under the one measurement for a fourth, the gaps of 11 monolayers were on average a fifth narrower than tunnelling spectra give on a substrate (which itself narrows them), and the ionisation energies of three dichalcogenides were within 0.15 eV of the usual values on a substrate, so that with the narrow gaps their affinities came out 0.4 to 0.6 eV too large, while wide-gap BN's ionisation energy was 1.5 eV too small. Those tests were all without HSE06."}, "notes": ["Energies are for each Å² that the layer has in the crystal.", "The layer's other figures leave out spin–orbit coupling.", "The layer was relaxed with about 14 Å of vacuum between its images, keeping its symmetry, and wasn't tested for distortions or unstable vibrations. Its cell is converged to about 0.3% by its stress, with any steps made between relaxations in fixed cells.", "The space group and the ground state are the bulk crystal's, as are the sizes of the errors in the later notes, though their warnings about the method hold for the layer too."], "caution": "Some of these results are doubtful; see the notes after them.", "values": {"exfoliation_energy_meV_per_Å2": 38.1, "exfoliation_energy_meV_per_atom": 115, "layer_band_gap_eV": 1.0, "layer_gap_is_direct": false, "layer_least_direct_gap_eV": 1.55, "layer_valence_top_at": "Γ", "layer_conduction_bottom_at": "M", "layer_band_gap_hse06_eV": 1.28, "layer_band_gap_with_spin_orbit_eV": 1.0, "layer_ionisation_energy_eV": 4.84, "layer_electron_affinity_eV": 3.84, "layer_magnetic_order": "none", "layer_thickness_between_outermost_nuclei_Å": 6.99, "layer_strain_when_freed_percent": -2.6, "layer_spacing_in_the_crystal_Å": 9.08, "shortest_contact_between_layers_Å": 3.34}, "structure": {"free_layer": {"layer_group_in_its_standard_setting": "p-3m1", "cell": {"a": 4.063, "b": 4.063, "gamma": 120.0}, "columns": ["element", "x", "y", "height_Å"], "atoms": [["Ba", 0.0, 0.0, 0.0], ["Sn", 0.3333, 0.6667, -3.494], ["Sn", 0.6667, 0.3333, 3.494], ["P", 0.6667, 0.3333, -2.142], ["P", 0.3333, 0.6667, 2.142]], "relaxed_in": "r²SCAN+rVV10"}, "bulk_crystal": {"cell": {"a": 4.172, "c": 27.227}, "sites": [["Ba", "3a", 0, 0, 0], ["Sn", "6c", 0, 0, 0.209], ["P", "6c", 0, 0, 0.4107]], "relaxed_in": "r²SCAN+rVV10", "starting_structure": "a calculated one from the Alexandria database"}}, "ground_state": {"method": "r²SCAN+rVV10", "program": "dft", "energy_above_hull_meV_per_atom": 6, "magnetic_order": "none"}, "notes_on_the_results": {"notes": ["Where the edges lie is less sure than the gap, since other valleys may come close.", "In HSE06, by the DFT code, at the same positions and without spin–orbit coupling, the layer's gap is 1.28 eV, indirect by 0.51 eV. The crystal's gap in HSE06 is 0.17 eV.", "In the DFT code's r²SCAN+rVV10, the layer's gap is 1.00 eV with spin–orbit coupling and 1.00 eV without.", "The shortest contact between the crystal's layers is Sn–Sn, which may be partly a chemical bond, unlike those in the van der Waals crystals of our tests.", "The remaining notes are on the crystal's structure and ground state.", "An estimate puts this formula's other structure higher. It rests on a stored DFT result in the DFT code's r²SCAN, shifted by a fit to the scale of the DFT code's r²SCAN+rVV10. Only the shift depends on a structure that a learned potential relaxed.", "The ground state's bands, in r²SCAN+rVV10, touch or overlap only slightly, and that functional can close a real gap."]}, "run_times": {"this_property": ["r²SCAN+rVV10 single point, 9 runs (5 atoms): from 6 s (36 k-points, cell with vacuum) to 33 s (1,352 k-points) on 4 vCPUs (AMD EPYC), summing to 2.4 min.", "r²SCAN+rVV10 single point (5 atoms, 1,352 k-points): 16 s on 16 vCPUs (AMD EPYC).", "r²SCAN+rVV10 relaxation in a fixed cell, 4 runs (5 atoms, 169 k-points, cell with vacuum, 5 steps): 6 to 8 s each on 16 vCPUs (AMD EPYC), summing to 29 s.", "r²SCAN+rVV10 single point with band energies, 4 runs (5 atoms, 36 k-points, cell with vacuum): from 7 s (bands at 12 k-points) to 12 s (bands at 32 k-points) on 4 vCPUs (AMD EPYC), summing to 36 s.", "HSE06 single point with band energies, 2 runs (5 atoms, bands at 2 k-points): 14 s (121 k-points) and 20 s (98 k-points, cell with vacuum) on 16 vCPUs (AMD EPYC).", "HSE06 single point with band energies, 2 runs (5 atoms, 121 k-points, bands at 3 k-points): 16 to 21 s each on 16 vCPUs.", "r²SCAN+rVV10+SOC single point with band energies (5 atoms, 25 k-points, bands at 8 k-points, cell with vacuum): 11 s on 4 vCPUs (AMD EPYC).", "Together these used 44 vCPU-minutes."]}}